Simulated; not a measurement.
{"formula": "RbLi2ScCl6", "space_group": "R-3", "property": "effective masses", "method": {"name": "r²SCAN+rVV10 without spin–orbit coupling or phonons, as the bare bands' conductivity masses, averaged over each edge's carriers at 300 K", "program": "The DFT code and BoltzTraP2 26.3.1"}, "notes": ["A carrier's mass is the harmonic mean over directions.", "The distance to the next band is the least at one k-point, among the states within 0.1 eV of the edge.", "Spin–orbit coupling splits a degenerate valence top, and can make the holes' density-of-states mass lighter.", "Values are capped at 50 mₑ. A heavier mass is only rough, and the interpolation's noise can make it far too light.", "Coordinates of k are in the reciprocal axes of the conventional cell.", "The remaining notes are on the crystal's structure and ground state.", "The gap of a halide in r²SCAN+rVV10 is typically 25 to 35% too narrow, by our tests."], "caution": "Some of these results are doubtful; see the notes after them.", "values": {"electron_mass_mₑ": 9.2, "electron_masses_by_direction_mₑ": {"in the ab plane": 6.3, "along c": "over 50"}, "electron_density_of_states_mass_mₑ": 16, "effective_density_of_conduction_states_at_300_K_per_cm3": 1.6e+21, "conduction_bottom_at": "zone-boundary point k = (0, 0.5, 1)", "distance_to_the_next_conduction_band_eV": 0.01, "hole_mass_mₑ": 3.7, "hole_masses_by_direction_mₑ": {"in the ab plane": 2.5, "along c": "over 50"}, "hole_density_of_states_mass_mₑ": 8.5, "effective_density_of_valence_states_at_300_K_per_cm3": 6.2e+20, "valence_top_at": "Γ", "distance_to_the_next_valence_band_eV": 0.0}, "structure": {"cell": {"a": 6.336, "c": 23.138}, "sites": [["Rb", "3a", 0, 0, 0], ["Li", "6c", 0, 0, 0.1702], ["Sc", "3b", 0, 0, 0.5], ["Cl", "18f", -0.0015, 0.324, 0.5605]], "relaxed_in": "r²SCAN+rVV10", "starting_structure": "a calculated one from the Alexandria database"}, "ground_state": {"method": "r²SCAN+rVV10", "program": "dft", "energy_above_hull_meV_per_atom": 23, "magnetic_order": "none"}, "notes_on_the_results": {"notes": ["Electrons, whose edge lies at the zone-boundary point k = (0, 0.5, 1): 6.32 mₑ in the ab plane and 96 along c, with a harmonic mean of 9.18. Their density-of-states mass, with all bands and valleys, is 15.7 mₑ. At the edge's own wavevector, the next band lies 0.11 eV higher. Among the states within 0.1 eV of the edge, that vertical distance falls to about 0.01 eV.", "Holes, whose edge lies at Γ: 2.49 mₑ in the ab plane and 520 along c, with a harmonic mean of 3.72. Their density-of-states mass, with all bands and valleys, is 8.48 mₑ. Two bands meet at the edge, to within 5 meV."], "on_the_method": {"known_error": "We have no test on bands as narrow as its electrons' and holes', whose masses depend strongly on the functional, and whose real carriers often hop as small polarons."}}, "run_times": {"this_property": ["r²SCAN+rVV10 single point with band energies, 2 runs (10 atoms, 49 k-points): 7 s (bands at 1 k-point) and 16 s (bands at 35 k-points) on 4 vCPUs (Intel Xeon).", "r²SCAN+rVV10 single point with band energies, 4 runs (10 atoms, 49 k-points): from 12 s (bands at 158 k-points) to 16 s (bands at 320 k-points) on 16 vCPUs (Intel Xeon), summing to 58 s.", "BoltzTraP2, band interpolation and Boltzmann transport (10 atoms, 8 bands, 424 irreducible k-points): 7 s on 4 vCPUs (AMD EPYC).", "Together these used 17 vCPU-minutes."]}}